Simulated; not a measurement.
{"formula": "La3AlCrSe7", "space_group": "P1", "property": "lattice thermal conductivity", "of": {"temperature_K": 300}, "method": {"name": "the phonons' Boltzmann equation with three-phonon, four-phonon and isotope scattering but none by spins, and wave-like tunnelling between branches, on forces from r²SCAN+rVV10", "program": "The DFT code, phono3py 4.13 and FourPhonon 1.3, with our own scripts for the force constants", "known_error": "In our test of r²SCAN near 300 K on 7 crystals with such strongly damped phonons, it was typically a factor of 1.4 from the measured value, and mostly too low. None of those was a metal or a magnet, or held hydrogen."}, "notes": ["The crystal is taken as perfectly ordered, and any mixing of its elements on one kind of site, as in a solid solution, would usually lower the conductivity, and greatly if their masses differ widely.", "The conductivity is a mean over directions, for the perfect lattice as it is at 0 K, whether or not that survives to this temperature.", "The force constants were fitted to the forces in 142 randomly displaced supercells, with Born charges found by perturbation theory with PBEsol+U, on the crystal as relaxed in that, with a U of 2.8 eV on Cr.", "The forces are those of the antiferromagnetic state that was calculated, at 0 K. Heat that the spins carry is left out, and so is their scattering of phonons. That scattering would lower the lattice's part, above all where the spins are disordered. In our test at 300 K, MnF₂, MnO and MnTe, and NiO and Fe₂O₃ with a U, came out at 0.7 to 1.4 times their measured conductivities, but Cr₂O₃ at 3.4 times.", "The strongest bonds set the cubic forces' share, which says little of a loosely held atom.", "The carriers' medians are weighted by the heat that each mode carries, and that of the free path needn't be the product of the other two. These medians follow whichever modes still carry the heat, so more scattering can raise them.", "Branches are counted from the lowest at each wavevector.", "The phonons' mesh has 225 wavevectors, and a listed mode's share of the heat is that of all its equivalent wavevectors together. The modes nearest Γ also stand for the longer waves that the mesh misses, so their shares, and those of the lowest frequencies, depend on the mesh.", "Tunnelling between branches is in the conductivity, and is left out of the shares of the heat and of the medians.", "An element's sites are numbered in the order in which the structure lists them.", "The heat capacity and the diffusivity too are the vibrations' alone.", "Wavevectors q are in the reciprocal axes of the conventional cell.", "The remaining notes are on the crystal's structure and ground state.", "Without a U, the gap in r²SCAN+rVV10 of a compound with moments on an open d shell can be several times too narrow.", "r²SCAN+rVV10 can choose the wrong magnetic order, or give one to a crystal that really has none."], "caution": "Some of these results are doubtful; see the notes after them.", "values": {"conductivity_W_per_m_K": 0.65, "conductivity_by_axis_W_per_m_K": {"a": 0.76, "b": 0.58, "c": 0.59}, "principal_conductivities_W_per_m_K": [0.57, 0.61, 0.77], "isotopically_pure_conductivity_W_per_m_K": 0.65, "conductivity_in_100_nm_grains_W_per_m_K": 0.57, "conductivity_by_axis_within_one_100_nm_grain_W_per_m_K": {"a": 0.67, "b": 0.5, "c": 0.52}, "frequency_below_which_heat_is_carried_in_100_nm_grains_cm-1": {"50%": 31, "90%": 105}, "percent_of_heat_by_the_lowest_three_branches_in_100_nm_grains": 63, "lattice_thermal_diffusivity_mm2_per_s": 0.42, "isochoric_heat_capacity_MJ_per_m3_K": 1.54, "heat_carriers": {"median_free_path_nm": 15, "median_speed_km_per_s": 1.9, "median_lifetime_ps": 7.1, "percent_of_heat_capacity_that_carries_half_the_heat": 0.38}, "frequency_below_which_heat_is_carried_cm-1": {"50%": 28, "90%": 91}, "percent_of_heat_by_frequency_cm-1": {"0 to 20": 24, "20 to 40": 44, "40 to 60": 13, "60 to 80": 6, "80 to 100": 4, "100 to 120": 3, "120 to 140": 2, "over 140": 4}, "percent_of_heat_by_branch": {"1": 18, "2": 28, "3": 24, "4": 3, "5": 3, "6": 3, "7 to 72": 22}, "modes_that_carry_the_most_heat": [{"branch": 3, "at": "q = (1/9, 0, 0)", "equivalent_wavevectors": 2, "frequency_cm-1": 20, "speed_km_per_s": 3.4, "lifetime_ps": 25, "percent_of_heat": 6.5}, {"branch": 3, "at": "q = (0, 1/5, 0)", "equivalent_wavevectors": 2, "frequency_cm-1": 28, "speed_km_per_s": 3.3, "lifetime_ps": 12, "percent_of_heat": 3.7}, {"branch": 2, "at": "q = (1/9, 0, 0)", "equivalent_wavevectors": 2, "frequency_cm-1": 14, "speed_km_per_s": 2.3, "lifetime_ps": 31, "percent_of_heat": 3.7}, {"branch": 3, "at": "q = (0, 1/5, −1/5)", "equivalent_wavevectors": 2, "frequency_cm-1": 29, "speed_km_per_s": 3.4, "lifetime_ps": 11, "percent_of_heat": 3.6}, {"branch": 2, "at": "q = (0, 1/5, −1/5)", "equivalent_wavevectors": 2, "frequency_cm-1": 17, "speed_km_per_s": 2.2, "lifetime_ps": 27, "percent_of_heat": 3.5}, {"branch": 3, "at": "q = (0, 0, 1/5)", "equivalent_wavevectors": 2, "frequency_cm-1": 28, "speed_km_per_s": 3.3, "lifetime_ps": 10, "percent_of_heat": 3.2}, {"branch": 2, "at": "q = (0, 0, 1/5)", "equivalent_wavevectors": 2, "frequency_cm-1": 17, "speed_km_per_s": 2.2, "lifetime_ps": 22, "percent_of_heat": 3.0}, {"branch": 2, "at": "q = (0, 1/5, 0)", "equivalent_wavevectors": 2, "frequency_cm-1": 17, "speed_km_per_s": 2.2, "lifetime_ps": 20, "percent_of_heat": 2.6}], "heat_capacity_weighted_anharmonic_linewidth_percent_of_frequency": 4.1, "cubic_forces_at_classical_thermal_displacements_percent_of_harmonic": 18, "four_phonon_percent_of_heat_carrying_phonons_scattering": 10, "tunnelling_percent_of_conductivity": 36}, "structure": {"cell": {"a": 6.337, "b": 10.546, "c": 10.553, "alpha": 119.78, "beta": 90.26, "gamma": 90.37}, "sites": [["La", "1a", 0, 0, 0], ["La", "1a", 0, 0.9189, 0.5191], ["La", "1a", 0.0013, 0.521, 0.6042], ["La", "1a", 0.4968, 0.3763, 0.2295], ["La", "1a", 0.4996, 0.7721, 0.1458], ["La", "1a", 0.5015, 0.2922, 0.7494], ["Al", "1a", 0.4161, 0.8149, 0.7072], ["Al", "1a", 0.915, 0.4822, 0.042], ["Cr", "1a", 0.2889, 0.1483, 0.3767], ["Cr", "1a", 0.7908, 0.1494, 0.3763], ["Se", "1a", 0.0209, 0.2403, 0.6146], ["Se", "1a", 0.0426, 0.2878, 0.2833], ["Se", "1a", 0.0593, 0.9105, 0.2322], ["Se", "1a", 0.2723, 0.6677, 0.4683], ["Se", "1a", 0.2741, 0.0535, 0.7996], ["Se", "1a", 0.2739, 0.7249, 0.8562], ["Se", "1a", 0.2847, 0.4789, 0.0397], ["Se", "1a", 0.522, 0.385, 0.5203], ["Se", "1a", 0.5418, 0.0063, 0.4662], ["Se", "1a", 0.5584, 0.0547, 0.1413], ["Se", "1a", 0.7712, 0.2438, 0.954], ["Se", "1a", 0.7729, 0.5751, 0.8951], ["Se", "1a", 0.7738, 0.6281, 0.2805], ["Se", "1a", 0.7858, 0.8127, 0.7065]], "relaxed_in": "r²SCAN+rVV10", "starting_structure": "a guess, made by putting other elements into another crystal's structure, and relaxing or resizing it with learned potentials"}, "ground_state": {"method": "r²SCAN+rVV10", "program": "dft", "energy_above_hull_meV_per_atom": 0, "magnetic_order": "antiferromagnetic", "kind_of_order_is_decided_in_this_method": false}, "notes_on_the_results": {"notes": ["The direction of the lowest principal value lies 17° from b.", "The conductivity would be 8% higher without four-phonon scattering, and unchanged in the relaxation-time approximation.", "Our own correction for the longest sound waves, which phono3py's mesh samples poorly, gives 13% of the conductivity.", "The grains' walls are taken to scatter every phonon. The conductivity in grains includes 0.24 W/(m K) of tunnelling, which was calculated again with the walls' scattering added to the modes' widths. The values by axis within one grain include tunnelling.", "Tunnelling isn't calculated again for the mean values without four-phonon scattering and with one isotope of each element, but is held at 0.24 W/(m K).", "By the fitted force constants, the lowest optical mode at Γ is 41 cm⁻¹, with 56% of its kinetic energy on La (12% on La6 and 11% on La3) and 41% on Se; and the lowest mode of the waves that double the cell, at q = (1/2, 0, 0), is 30 cm⁻¹, with 56% of its kinetic energy on Se (11% on Se9) and 42% on La (14% on La2). Under 40 cm⁻¹ the fit can be off by tens of cm⁻¹, and can hide a weak instability. A mode can be low because its atoms are heavy, so these shares needn't show which atom is held most loosely.", "At 300 K its phonons are strongly damped. Heat then also shifts their frequencies, which is left out, and can change the value by a third or more.", "A separate calculation of its harmonic spectrum, by frozen waves, found no imaginary mode at its own wavevectors.", "The remaining notes are on the crystal's structure and ground state.", "The crystal's relaxation began in space group P6_3 with 24 atoms in the primitive cell, and didn't keep that symmetry.", "The magnetic order is undecided, since the lowest states are too close to rank with confidence.", "The gap depends on the order: in r²SCAN+rVV10 and on the same k-points, another state, with a net moment of 4.0 μB per formula unit, has a gap that is 0.33 eV narrower.", "Against the structure on which the magnetic orders were first compared, the lowest one's relaxation shifts atoms by up to 0.13 Å."]}, "run_times": {"this_property": ["Drawing of randomly displaced supercells: 9 s on 4 vCPUs (AMD EPYC).", "r²SCAN+rVV10 single point, 138 runs (spin-polarised): from 79 s (144 atoms, 2 k-points) to 10 min (240 atoms, 2 k-points) on 16 vCPUs, summing to 9.1 h.", "r²SCAN+rVV10 single point, 8 runs (240 atoms, spin-polarised): from 6.3 min (4 k-points) to 12 min (2×2×2 k-mesh) on 32 vCPUs (Intel Xeon), summing to 72 min.", "PBEsol+U single point, 4 runs (48 atoms, spin-polarised): from 47 s (12 k-points) to 4.3 min (4×4×4 k-mesh) on 16 vCPUs, summing to 9.1 min.", "PBEsol+U search for the lowest filling of the orbitals (48 atoms, 4 k-points, spin-polarised, light settings): 3.2 min on 16 vCPUs (AMD EPYC).", "PBEsol+U relaxation (48 atoms, 3×3×3 k-mesh, spin-polarised, 6 steps): 5.2 min on 16 vCPUs (AMD EPYC).", "PBEsol+U single point with band energies, 3 runs (48 atoms, 36 k-points, spin-polarised): from 3.6 min (bands at 30 k-points) to 8.6 min (bands at 121 k-points) on 16 vCPUs (AMD EPYC), summing to 17 min.", "PBEsol+U DFPT permittivity and Born charges with their ground state (48 atoms, 36 k-points, further k-points of its own for the field's response, spin-polarised): 47 min on 16 vCPUs (AMD EPYC).", "phono3py and FourPhonon, phonon Boltzmann transport with three-phonon scattering and randomly sampled four-phonon processes, after a fit of force constants to given forces (24 atoms, 225 three-phonon q-points): 88 min on 16 vCPUs (Intel Xeon).", "Together these used 229 vCPU-hours."]}}